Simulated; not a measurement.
{"property": "how strain changes a hop's barrier", "host": "α-Al2O3", "formula": "Al2O3", "defect": "an interstitial P", "symbol": "P_i", "method": "Plane-wave PAW DFT, in a supercell of 190 sites with one k-point away from Γ, Gaussian smearing of 0.01 eV and no symmetry, at 0 K and without vibrations, dispersion or spin–orbit coupling. The starts are the lowest form and the highest saddle of the lowest path for long-range travel that a search with elastic bands had found in r²SCAN, without strain and with an older build. r²SCAN relaxed the atoms to 0.005 eV/Å without strain, and to 0.01 at each strain of the series. The saddle, to twice those forces, came from a minimum-mode search that tested its curvature and order once but not its ends, and was mostly followed by relaxations across that mode and our own Newton steps along it. HSE06 and PBEsol each moved the atoms again, without strain. Each method has its own lattice and elastic constants, and its cutoff's middle is 570 eV in r²SCAN, 510 eV in HSE06 and 510 eV in PBEsol. Each relaxed cell was searched for lower electronic states. A strained one starts from the unstrained structure and magnetic order, so another form may come lower under strain. Dipoles come from the stress less the perfect supercell's, averaged over the defect's own symmetry. Charged formation energies have Kumagai and Oba's correction, with r²SCAN's static permittivity and its slope in the strain. Their dipoles take the band edge's own slope, in place of the program's estimated offset. A barrier is a plain difference of energies.", "known_error": "This kind missed its check against measurements. The main methods missed five measured migration volumes, all small, by 93% of their mean size on average. Only one was in a host with a gap, germanium, where r²SCAN has the right sign but over twice the size. No saddle's anisotropy was checked. A migration volume can depend on the supercell's size, mostly in oxides and Ge. In r²SCAN a larger supercell changed 13 of 77 migration volumes by over 10% and 0.5 Å³, with a median of 19% among those. Ten of them were among the 32 in oxides, and two among the five in Ge.", "definitions": "Strain and stress are positive in tension. The conventional cell's a lies along x and its b in the plane of x and y, and tensors are listed as xx, yy, zz, yz, xz and xy. The elastic dipole is minus the formation energy's slope in the strain, with the atoms' chemical potentials fixed. The relaxation volume is that energy's slope in the pressure, where 1 Å³ is 6.24 meV/GPa. It's the crystal's change of volume at a fixed number of sites. An atom's listed neighbours are only its nearest, and may leave out bonds that are over about a tenth longer. A charged defect's values depend on where its electrons go, and have the Fermi level tied to the valence band's top unless they name the conduction band. Where a strain splits either edge, dipoles and slopes take its mean. The barrier is the saddle's energy over the lowest form's, which needn't lie beside it, and leaves out the defect's formation. The migration dipole is the saddle's less the mean over the lowest form's orientations, and a positive migration volume means that pressure raises the barrier. Under biaxial strain the crystal is a film on the named plane with a free face, and under uniaxial stress a bar along the named direction with free sides, both by linear elasticity. Slopes are for the printed orientation under each equivalent plane or direction. The series takes at each sign the one that lowers the energy most, as if the defect could turn, and does so for the form and the saddle separately, so it gives the easiest copy of this hop, which needn't be enough for long-range travel. The barrier's slopes hold only while a strain splits the lowest form's orientations by less than kT.", "notes": ["Another saddle on the path lay within 0.15 eV of this one, and could become the highest under strain.", "This charge needn't be the stable one at a given Fermi level."], "host_crystal": {"space_group": "R-3c", "a_b_c_Å": {"r²SCAN": [4.759, 4.759, 12.996], "HSE06": [4.753, 4.753, 12.98], "PBEsol": [4.774, 4.774, 13.014]}, "volume_per_atom_Å3": {"r²SCAN": 8.5, "HSE06": 8.46, "PBEsol": 8.56}, "bulk_modulus_GPa": {"r²SCAN": 255, "HSE06": 258, "PBEsol": 242}, "elastic_constants_in_r²SCAN_GPa": {"C11": 499, "C12": 162, "C13": 119, "C14": 22, "C24": -22, "C33": 503, "C44": 150, "C56": 22, "C66": 168}, "band_gap_eV": {"r²SCAN": 7.15, "HSE06": 8.17, "PBEsol": 6.04}, "gap_under_pressure_meV_per_GPa": {"r²SCAN": 49.6, "HSE06": 51.3, "PBEsol": 49.4}}, "lowest_form": {"charge": -1, "net_spin_μB": 0, "structure_in_r²SCAN": {"point_group_within_0.1_Å": "1", "in_words": "One P has 1 O at 1.63 Å and 4 Al at 2.10 to 2.23 Å, and lies 0.18 Å from a site of O, which in the perfect crystal has 4 neighbours at a mean 1.91 Å. One O lies between the sites, with 1 P at 1.63 Å and 2 Al at 1.80 to 1.90 Å. The host's other largest moves are Al by 0.43 Å, Al by 0.34 Å and Al by 0.30 Å.", "nearest_atoms_Å": ["O -0.72 0.06 -0.38", "P 0.72 -0.06 0.38", "Al -1.31 -0.02 1.31", "Al -0.88 0.00 -2.28", "Al 1.54 -1.77 -0.52", "Al 1.60 1.39 -1.03", "Al 1.30 1.50 1.85"]}, "Bader_charges_and_volumes_in_r²SCAN": "P -0.85 e and 16.0 Å³; O -1.64 e and 9.4 Å³; the perfect host's Al +2.60 e and 3.1 Å³; the perfect host's O -1.73 e and 12.1 Å³", "elastic_dipole_eV": {"r²SCAN": [45.9, 47.9, 23.7, 3.8, -15.0, -1.9], "HSE06": [46.1, 47.7, 23.6, 3.8, -15.0, -1.8], "PBEsol": [42.5, 44.0, 21.3, 3.7, -14.0, -1.9]}, "relaxation_volume_Å3": {"r²SCAN": 24.2, "HSE06": 24.0, "PBEsol": 23.4}, "relaxation_volume_with_the_Fermi_level_at_the_conduction_band_Å3": {"r²SCAN": 16.3, "HSE06": 15.8, "PBEsol": 15.5}}, "saddle": {"charge": -1, "net_spin_μB": 0, "structure_in_r²SCAN": {"point_group_within_0.1_Å": "1", "in_words": "One P lies between the sites, with 1 O at 1.72 Å, 1 O at 2.01 Å and 3 Al at 2.10 to 2.19 Å. One O lies between the sites, with 1 Al at 1.70 Å, 1 P at 1.72 Å and 1 Al at 1.95 Å. A site of O, which in the perfect crystal has 4 neighbours at a mean 1.91 Å, is empty, with 2 Al at 1.94 to 2.05 Å, 1 Al at 2.36 Å and 1 Al at 2.52 Å from its middle. The host's other largest moves are Al by 0.72 Å, Al by 0.50 Å, O by 0.42 Å and O by 0.36 Å.", "nearest_atoms_Å": ["O 0.71 0.43 0.21", "P -0.76 -0.43 -0.06", "Al 1.11 1.52 -1.03", "Al 1.04 -1.43 0.69", "O -2.42 -1.53 -0.32", "Al -1.46 0.10 -1.96", "Al -1.42 0.00 1.90", "O -2.29 1.57 -0.27"]}, "Bader_charges_and_volumes_in_r²SCAN": "P -0.83 e and 15.7 Å³; O -1.65 e and 10.7 Å³", "elastic_dipole_eV": {"r²SCAN": [46.3, 53.0, 46.7, -4.3, 2.1, -1.5], "HSE06": [46.3, 53.3, 46.5, -4.3, 1.9, -1.3], "PBEsol": [43.5, 48.5, 42.1, -4.2, 2.7, -2.2]}, "relaxation_volume_Å3": {"r²SCAN": 30.5, "HSE06": 30.2, "PBEsol": 29.6}, "relaxation_volume_with_the_Fermi_level_at_the_conduction_band_Å3": {"r²SCAN": 22.5, "HSE06": 22.0, "PBEsol": 21.7}}, "hop": {"largest_moves_between_its_ends": "P by (2.3, 1.3, 0.1) Å, O by (0.6, 1.1, 0.9) Å and O by (1.3, 0.0, 0.9) Å", "barrier_eV": {"r²SCAN": 1.24, "HSE06": 1.19, "PBEsol": 1.21}, "migration_dipole_eV": {"r²SCAN": [-0.7, 6.1, 22.9, -4.3, 2.1, -1.5], "HSE06": [-0.6, 6.4, 22.8, -4.3, 1.9, -1.3], "PBEsol": [0.3, 5.3, 20.8, -4.2, 2.7, -2.2]}, "migration_volume_Å3": {"r²SCAN": 6.2, "HSE06": 6.2, "PBEsol": 6.1}, "slopes_of_the_barrier": {"meV_per_%_of_biaxial_strain": {"(0 0 1)": {"r²SCAN": 54, "HSE06": 53, "PBEsol": 49}}, "meV_per_%_of_strain_under_uniaxial_stress": {"[1 0 0]": {"r²SCAN": 54, "HSE06": 56, "PBEsol": 42}, "[0 1 0]": {"r²SCAN": -18, "HSE06": -18, "PBEsol": -24}, "[1 1 0]": {"r²SCAN": 21, "HSE06": 17, "PBEsol": 33}}}, "classical_rates_with_an_assumed_prefactor_of_1e13_per_s": {"at_400_°C": {"log10_of_hops_per_s": {"r²SCAN": 3.7, "HSE06": 4.1, "PBEsol": 3.9}, "factor_at_1_GPa_of_pressure": {"r²SCAN": 0.51, "HSE06": 0.51, "PBEsol": 0.52}, "range_of_the_methods_in_decades": 0.4}, "at_1000_°C": {"log10_of_hops_per_s": {"r²SCAN": 8.1, "HSE06": 8.3, "PBEsol": 8.2}, "factor_at_1_GPa_of_pressure": {"r²SCAN": 0.7, "HSE06": 0.7, "PBEsol": 0.71}, "range_of_the_methods_in_decades": 0.2}}}, "agreement_of_the_methods": "Each of the defect's volumes and slopes has 3 methods. Of the 9 that aren't close to zero, they agree on every sign, and their range is a median 5% of the largest size.", "series_in_r²SCAN": {"hydrostatic_pressure": {"volume_change_%": [-1.5, 0.0, 1.5], "pressure_GPa": [3.96, 0.0, -3.71], "lowest_form": {"mean_distance_from_P_to_its_1_nearest_O_Å": [1.63, 1.631, 1.632]}, "saddle": {"mean_distance_from_P_to_its_1_nearest_O_Å": [1.727, 1.724, 1.72]}, "barrier_eV": [1.387, 1.237, 1.091]}, "biaxial_strain_on_(0 0 1)": {"strain_%": [-2.0, -1.0, 0.0, 1.0, 2.0], "stress_GPa": [-12.97, -6.27, 0.0, 5.85, 11.31], "volume_change_per_unit_strain": 1.53, "lowest_form": {"mean_distance_from_P_to_its_1_nearest_O_Å": [1.628, 1.63, 1.631, 1.632, 1.633]}, "saddle": {"mean_distance_from_P_to_its_1_nearest_O_Å": [1.732, 1.729, 1.724, 1.738, 1.776]}, "barrier_eV": [1.141, 1.186, 1.237, 1.297, 1.377]}, "uniaxial_stress_along_[1 0 0]_unless_another_is_named": {"strain_%": [-1.0, 0.0, 1.0], "stress_GPa": [-4.31, 0.0, 4.23], "volume_change_per_unit_strain": 0.54, "lowest_form": {"direction": ["[1 0 0]", null, "[1 1 0]"], "mean_distance_from_P_to_its_1_nearest_O_Å": [1.632, 1.631, 1.632]}, "saddle": {"direction": ["[1 0 0]", null, "[0 1 0]"], "mean_distance_from_P_to_its_1_nearest_O_Å": [1.714, 1.724, 1.722]}, "barrier_eV": [1.199, 1.237, 1.236]}}, "run_times": ["r²SCAN relaxation and search for lower states of the perfect supercell, in the DFT code (190 atoms): 118 s on 8 vCPUs (AMD EPYC).", "r²SCAN relaxation and search for lower states, in the DFT code (191 atoms): 129 s on 8 vCPUs (AMD EPYC).", "r²SCAN relaxations and searches for lower states under strain of the perfect supercell, in the DFT code, 5 runs (190 atoms): 191 to 291 s each on 8 vCPUs (AMD EPYC).", "r²SCAN relaxations and searches for lower states under strain, in the DFT code (191 atoms): 1,026 s on 8 vCPUs (Intel Xeon).", "r²SCAN saddle search and search for lower states, in the DFT code (191 atoms): 417 s on 8 vCPUs (AMD EPYC).", "r²SCAN saddle searches and searches for lower states under strain, in the DFT code (191 atoms): 1,243 s on 8 vCPUs (Intel Xeon).", "HSE06 relaxation and search for lower states of the perfect supercell, in the DFT code (190 atoms): 35 s on one H200.", "HSE06 relaxation and search for lower states, in the DFT code (191 atoms): 34 s on one H200.", "HSE06 saddle search and search for lower states, in the DFT code (191 atoms): 23 s on one H200.", "PBEsol relaxation and search for lower states of the perfect supercell, in the DFT code (190 atoms): 55 s on 8 vCPUs (AMD EPYC).", "PBEsol relaxation and search for lower states, in the DFT code (191 atoms): 148 s on 8 vCPUs (Intel Xeon).", "PBEsol saddle search and search for lower states, in the DFT code (191 atoms): 149 s on 8 vCPUs (Intel Xeon)."]}